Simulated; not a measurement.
{"title": "Selective deposition: MoO₂Br₂ [dibromodioxomolybdenum] on a layer of the inhibitor Hacac [acetylacetone (enol)] on bare TiN(100)", "layer": {"each_molecule_binds_by": "Hacac → C₅H₇O₂* + ½ H₂", "molecules_in_the_full_cell": 6, "molecules_per_nm2": 3.4, "note": "The layer is taken as given here, whether or not it would form and last at a process's temperature."}, "notation": "A star marks what is bound to the surface, and an inhibitor's group is written as its formula in square brackets.", "series": [{"series": "Selective deposition: MoO₂Br₂ [dibromodioxomolybdenum] on a layer of Hacac [acetylacetone (enol)] on each surface", "what_changes": "the surface"}, {"series": "Selective deposition: each precursor on a layer of Hacac [acetylacetone (enol)] on bare TiN(100)", "what_changes": "the precursor"}, {"series": "Selective deposition: MoO₂Br₂ [dibromodioxomolybdenum] on a layer of each inhibitor on bare TiN(100)", "what_changes": "the inhibitor"}], "method": {"slab": "The slab was cut from the bulk crystal, with 4 atomic layers. The lowest 2 are held at the bulk's places. Its pattern was then repeated in a wider cell. Learned potentials proposed the layer's packing. For this record DFT relaxed all but the 80 held atoms of the slab's 244 (Ti₈₀C₃₀H₄₂N₈₀O₁₂), in a periodic cell of 13.36 by 13.36 Å at 90° (1.78 nm²) that is 27.5 Å high. Those atoms and that height are the full layer's.", "dft": "Plane-wave PAW DFT, with a cutoff of 540 eV (around which the plane waves fade out), a 2×2 mesh of k-points shifted from Γ by 0.5 and 0.5 of a step, Gaussian smearing of 0.2 eV and a dipole correction. Each gas is one molecule in a box, at the same cutoff. Structures were converged on r²SCAN+rVV10's own forces, to 0.05 eV/Å, or at worst 0.1, unless a doubt says otherwise, by our optimiser, in which a learned potential only chooses the next point. Each energy is then a single point with a search for lower electronic states, magnetic ones included. The values in optB88-vdW and rev-vdW-DF2 are such single points on r²SCAN+rVV10's structures, and not those methods' own minima or saddles.", "search": "The structures were proposed by the potential PET-MAD (PET-MAD-S 1.6, learned from r²SCAN without spin), with D3(BJ) added. For binding, the whole precursor was dropped on the layer from up to 22 starts, and the lowest were briefly annealed with the layer. A reaction's own start counts as bound too, unless the potential's way in to it has a hump that would hinder it. A lower start behind such a hump is noted, or listed as a reaction if it binds by over 1.8 eV. Each search's energies count from the lowest, in DFT, of a few forms of the layer alone, among them any lower one that it had itself made. These reactions were searched, unless a note says otherwise: the sort that is fastest on the clean face and up to two others, at the roomiest places that the layer leaves, and the likeliest of a few sorts of attack on the inhibitor. For each, the precursor was lowered into the layer from up to 22 starts, held with its bonds half made, and annealed. The lowest structures were climbed to saddles, or scanned along those bonds. Where the top was low, the precursor was also drawn back out by stages, to look for a higher point on its way in. DFT then converged the best path's top and its products, but didn't follow the path between them. A saddle has a negative curvature in DFT along the reacting bonds, and may have soft unstable motions besides. Where none was reached, the top is a structure that springs held, without the springs' energy, which can lie above or below the true saddle. Where the way in has a top too, the values are for the one whose free energy at 500 K is estimated to be higher, and each rate takes whichever is higher by its own method and temperature. A second learned potential also annealed some of the best structures, and its structure is used where DFT found that clearly lower. A lower pose or path, or another reaction altogether, may exist.", "warnings": "The optimiser's points go through the program's interface for dynamics, which can warn of a trajectory's energy whenever the search jumps to an unrelated structure. A real change of electronic state at a given structure shows against its single point, and is then listed as a doubt.", "states": "All of these are r²SCAN+rVV10's, unless a key names another method. An atom's number is its place in the cell, and a bonded neighbour is any atom within about 1.3 times the sum of the covalent radii, which at a saddle can be a mere contact. Energies count from the surface before the step, with any arriving gas far away. Atoms' moments are Hirshfeld's. The dipole is the whole cell's, and is positive where its positive end is on top. The room above a site is the mean distance to the inhibitors' nearest heavy atom from points 1.5, 3 and 4.5 Å above it, each counted up to 6 Å. Positions are those of the precursor and the atoms that hold it, with the vacuum along +z.", "rates": "Rates are by transition-state theory, from each named method's energies on r²SCAN+rVV10's structures, with a value for each temperature. The spread is the range of the methods' logarithms. rev-vdW-DF2 and optB88-vdW are close kin, so their agreement shows little. Gases are ideal, with their translation, rigid rotation, symmetry number and spin. Vibrations from the clean face are r²SCAN+rVV10's harmonic ones for the same sort of state without the inhibitor, so they leave out any entropy that crowding takes. Estimated vibrations come from a rule of ours, which turns a gas's rigid motions into soft vibrations and is fitted to calculated ones, so their prefactors are only typical ones. On 919 calculated states, most of them outside that fit, it misses the free energy's thermal part by 12% on average (about 13-fold in a rate at 280 °C), and by far more with bulky ligands, so it's shifted to match a like calculated state where there is one. Every site is taken to cover 0.2 nm², to match the calculated one, to ignore its neighbours and to trap each molecule that strikes it while it's empty. Desorption follows from that by detailed balance. “At once” marks a constant over kT/h, about 10¹³ s⁻¹, where this theory fails and no spread is given. A reaction's rate is how fast an unreacted site is converted for good, if that were its only reaction. A product can fall back until its by-product leaves, or until a further step uses it up, which is assumed to take a second. Only the time that a site spends unreacted is counted, so a rate can exceed that step's. The rate includes the wait for a molecule, so it can't exceed the collisions, and methods that all reach that limit may still differ on the barrier. Tunnelling, other conformers and a weakly bound molecule's free gliding are left out, so the spread isn't the whole error. These are single steps on an ideal face, and not rates of growth."}, "known_errors": ["This method's transition states missed our check against measurements: r²SCAN+rVV10 put 18 of 19, mostly of small molecules on silicon and metals, lower against the gas than experiments do, and was off by 0.38 eV on average (76% of their mean size, or 3.7 decades in a rate at 250 °C), and rev-vdW-DF2 by 0.30 eV (59%). A second check judged r²SCAN+rVV10's mean errors by pass marks that we fixed beforehand. Its measurements are mostly of small molecules, and its desorptions mostly of weakly bound ones, near 200 K. The 55 free-energy barriers to desorption from metals were 22% off, mostly too high, which passes, but is no better than guessing one value for all (rev-vdW-DF2 was 30% off, mostly too low, and misses). Without Au and Ag r²SCAN+rVV10's error is 32%, which would miss. The 31 on bare oxides and graphite were 18% off, which passes (rev-vdW-DF2 was 29% off, and misses). The 20 prefactors of desorption were 1.5 decades off, mostly too high, which only just passes, but is no better than guessing one value for all. The 16 free-energy barriers to a first reaction on metals were 26% off, mostly too low, which misses (rev-vdW-DF2 was 26% off, mostly too low, and misses). The 14 free-energy barriers to a layer's decomposition on metals were 51% off, mostly too high, which misses, and is no better than guessing one value for all (rev-vdW-DF2 was 50% off, and misses). The worst was four times too high, in a perfect layer that left its fragments no free site, and 3 more layers gave no value. The 10 chances that a precursor reacts at a collision were 4.2 decades off, too high in 8, which misses, and is no better than guessing one value for all (rev-vdW-DF2 was 4.0 decades off, too high in 8, and misses). About half of those references are our estimates from the dose that saturates a face, whereas the calculation is for its best site. The 12 chances that H₂ or CH₄ reacts at a collision with a metal were 1.6 decades off, too high in 12, which passes (rev-vdW-DF2 was 1.0 decades off, too high in 10, and passes). The 43 full layers' densities were 27% off, which misses. On metals the outcome was right for 42 of 43 molecules that react on heating, and 18 of 27 that leave whole, which misses. Another 5 of its slowest cases hadn't ended. No rate was checked for a precursor of Mo, Ru or Hf, on a native oxide, or for any precursor on a layer.", "The layer is one packing in a small periodic cell, on an ideal slab, and a missing molecule repeats in every cell. A real layer has a range of gaps, and boundaries and dirt, and can spread aside to make room. A co-reactant can also change it, as by hydrolysing a silane's remaining ligands. So these numbers don't say whether a real film grows. No barrier in a layer has been checked against a measurement.", "Forty cases on layers were searched again, from another seed and with twice the effort. In r²SCAN+rVV10, 76 bound states moved by 0.06 eV on average (5% of the binding), and three were lower by 0.2 to 0.9 eV. 126 reactions' tops moved by 0.15 eV (13% of their mean distance from the gas's level): 12 were lower by 0.2 to 1.3 eV, and 14 higher by 0.2 to 1.0. So the fastest rate at 250 °C moved over a hundredfold on 17 of 75 faces. Both searches share their potentials and their rules for sites, and can miss the same path.", "Outside the rates, energies are electronic ones, extrapolated to no smearing, with no zero-point, thermal or entropy terms and no spin–orbit coupling. They hold for this slab and coverage, and the slab's size wasn't varied for this case.", "These are calculated steps on ideal slabs, and no forecast of whether or where a film grows, even where the methods agree. A rule that we built on such steps called 22 of 50 published cases of selective deposition rightly (44%), where always saying “no selectivity” gets 25."], "on_the_full_layer": {"the_layer_alone": {"room_above_the_roomiest_site_Å": 2.5, "work_function_eV": 2.56, "dipole_e_Å": -0.05}, "binding": {"doubts": ["Some of these results are doubtful; see the notes after them."], "value": {"quantity": "adsorption energy of the whole precursor, which is negative where it binds", "eV": {"r²SCAN+rVV10": -1.16, "optB88-vdW": -1.11, "rev-vdW-DF2": -0.92}, "agreement": "The slab's 3 methods with dispersion agree on the sign, and span 0.24 eV, or 21% of r²SCAN+rVV10's value."}, "held_by": "the charge that it has traded with the surface, with no bond or hydrogen bond, going by distances", "shortest_distances_Å": {"its O to an inhibitor's H": 2.27}, "height_of_its_Mo_above_the_undisturbed_layer's_highest_heavy_atom_Å": 2.8, "bader_charge_of_the_bound_molecule_e": -0.69, "notes": ["optB88-vdW's values are less sure, since the program warned of the bound precursor (density in vacuum).", "rev-vdW-DF2's values are less sure, since the program warned of the bound precursor (density in vacuum)."], "notes_on_the_results": {"doubts": ["The bound precursor is partly or wholly an ion, with no bond to the face or the layer. Such ions repel, so this binding holds only for about one to a cell, and doesn't show that they would fill the sites. No hybrid checked that transfer of charge, which semilocal functionals tend to overstate.", "The program warned of the electronic state or energy of the bound precursor (density in vacuum)."]}}, "reactions": [{"sort": "scission of its Mo–Br bond", "equation": "MoO₂Br₂ → MoO₂Br* + Br*"}, {"sort": "an attack at the O that anchors the inhibitor, with a ligand going to the face's Ti", "equation": "[C₅H₇O₂]* + MoO₂Br₂ → Br* + [C₅H₇O₂]MoO₂Br*", "outcome": "Its products didn't keep their bonds as DFT relaxed them."}], "rates": {"celsius": [250, 400, 550], "gas_pressure_Pa": 10, "log10_collisions_with_a_site_per_second": [4.1, 4.1, 4.0], "the_whole_molecule": {"vibrations": "estimated", "entropy_of_adsorption_J_per_mol_K_at_400_C_and_1_bar": -175, "desorption": {"log10_prefactor_per_second_at_400_C": 17.0, "arrhenius_activation_energy_eV_at_400_C": {"r²SCAN+rVV10": 1.02, "rev-vdW-DF2": 0.77, "optB88-vdW": 0.97}, "log10_rate_constant_per_second": {"r²SCAN+rVV10": [7.2, 9.4, 10.7], "rev-vdW-DF2": [9.5, 11.2, 12.2], "optB88-vdW": [7.6, 9.7, 11.0], "spread": [2.3, 1.8, 1.5]}}, "log10_share_of_sites_taken_if_it_did_not_react": {"r²SCAN+rVV10": [-3.0, -5.3, -6.7], "rev-vdW-DF2": [-5.4, -7.1, -8.2], "optB88-vdW": [-3.5, -5.6, -7.0], "spread": [2.4, 1.8, 1.5]}}, "reactions": [{"equation": "MoO₂Br₂ → MoO₂Br* + Br*"}]}}, "on_the_layer_with_one_molecule_missing": {"the_layer_alone": {"room_above_the_roomiest_site_Å": 2.8, "work_function_eV": 2.59, "dipole_e_Å": -0.06}, "binding": {"doubts": ["Some of these results are doubtful; see the notes after them."], "value": {"quantity": "adsorption energy of the whole precursor, which is negative where it binds", "eV": {"r²SCAN+rVV10": -1.18, "optB88-vdW": -1.12, "rev-vdW-DF2": -0.87}, "agreement": "The slab's 3 methods with dispersion agree on the sign, and span 0.31 eV, or 26% of r²SCAN+rVV10's value."}, "held_by": "the charge that it has traded with the surface, with no bond or hydrogen bond, going by distances", "shortest_distances_Å": {"its Mo to an inhibitor's H": 2.98}, "height_of_its_Mo_above_the_undisturbed_layer's_highest_heavy_atom_Å": 1.6, "bader_charge_of_the_bound_molecule_e": -0.73, "notes_on_the_results": {"doubts": ["The bound precursor is partly or wholly an ion, with no bond to the face or the layer. Such ions repel, so this binding holds only for about one to a cell, and doesn't show that they would fill the sites. No hybrid checked that transfer of charge, which semilocal functionals tend to overstate."]}}, "reactions": [{"sort": "scission of its Mo–Br bond", "equation": "MoO₂Br₂ → MoO₂Br* + Br*"}], "not_searched": ["No further reaction was searched, since in the learned potential the precursor reacts freely with the face itself."], "rates": {"celsius": [250, 400, 550], "gas_pressure_Pa": 10, "log10_collisions_with_a_site_per_second": [4.1, 4.1, 4.0], "the_whole_molecule": {"vibrations": "estimated", "entropy_of_adsorption_J_per_mol_K_at_400_C_and_1_bar": -175, "desorption": {"log10_prefactor_per_second_at_400_C": 17.0, "arrhenius_activation_energy_eV_at_400_C": {"r²SCAN+rVV10": 1.03, "rev-vdW-DF2": 0.73, "optB88-vdW": 0.97}, "log10_rate_constant_per_second": {"r²SCAN+rVV10": [7.0, 9.3, 10.6], "rev-vdW-DF2": [9.9, 11.5, 12.5], "optB88-vdW": [7.6, 9.7, 11.0], "spread": [2.9, 2.2, 1.9]}}, "log10_share_of_sites_taken_if_it_did_not_react": {"r²SCAN+rVV10": [-2.9, -5.2, -6.6], "rev-vdW-DF2": [-5.8, -7.5, -8.5], "optB88-vdW": [-3.5, -5.6, -7.0], "spread": [2.9, 2.3, 1.9]}}, "reactions": [{"equation": "MoO₂Br₂ → MoO₂Br* + Br*"}]}}, "run_times": ["annealing of the layer with the learned potential PET-MAD and D3(BJ), 2 runs (230 to 244 atoms): 505 to 510 s each on 16 vCPUs (Intel Xeon).", "search for the precursor's poses on the layer with the learned potential PET-MAD and D3(BJ), 2 runs (235 to 249 atoms): 960 to 1,040 s each on 16 vCPUs (AMD EPYC).", "search for the precursor's reaction in the layer with the learned potential PET-MAD and D3(BJ), 3 runs (235 to 249 atoms): 3,186 to 4,482 s each on 16 vCPUs (AMD EPYC).", "r²SCAN+rVV10 relaxation of a molecule in the DFT code, with the learned potential PET-MAD choosing the steps (5 atoms): 19 s on 8 vCPUs (AMD EPYC).", "r²SCAN+rVV10 single point of a molecule in the DFT code, with a search for lower electronic states (5 atoms): 58 s on 8 vCPUs (Intel Xeon).", "r²SCAN+rVV10 relaxation, with the learned potential PET-MAD choosing the steps, 9 runs (230 to 249 atoms): 103 to 1,035 s each on 16 vCPUs (AMD EPYC, Intel Xeon).", "anneals by molecular dynamics, and relaxations with a learned potential, and not DFT, 5 runs (235 to 249 atoms): 159 to 209 s each on one shared H100.", "r²SCAN+rVV10 single point, with a search for lower electronic states, 8 runs (230 to 249 atoms): 1,418 to 6,995 s each on 16 vCPUs (AMD EPYC, Intel Xeon).", "r²SCAN+rVV10 relaxation, with the learned potential PET-MAD choosing the steps, 2 runs (235 to 249 atoms): 918 to 971 s each on 32 vCPUs (Intel Xeon).", "r²SCAN+rVV10 single point, with a search for lower electronic states, 5 runs (235 to 249 atoms): 579 to 3,331 s each on 32 vCPUs (AMD EPYC, Intel Xeon).", "r²SCAN+rVV10 search for a saddle in the DFT code, with the learned potential PET-MAD choosing the steps, 3 runs (235 to 249 atoms): 1,250 to 11,670 s each on 16 vCPUs (AMD EPYC, Intel Xeon).", "r²SCAN+rVV10 search for a saddle in the DFT code, with the learned potential PET-MAD choosing the steps (249 atoms): 7,481 s on 32 vCPUs (Intel Xeon).", "rev-vdW-DF2 single point, with a search for lower electronic states, 5 runs (230 to 249 atoms): 524 to 2,690 s each on 16 vCPUs (AMD EPYC, Intel Xeon).", "optB88-vdW single point, with a search for lower electronic states, 5 runs (230 to 249 atoms): 623 to 2,143 s each on 16 vCPUs (AMD EPYC, Intel Xeon).", "rev-vdW-DF2 single point of a molecule in the DFT code, with a search for lower electronic states (5 atoms): 26 s on 8 vCPUs (AMD EPYC).", "optB88-vdW single point of a molecule in the DFT code, with a search for lower electronic states (5 atoms): 45 s on 8 vCPUs (Intel Xeon).", "rev-vdW-DF2 single point, with a search for lower electronic states, 4 runs (235 to 249 atoms): 405 to 1,148 s each on 32 vCPUs (Intel Xeon).", "optB88-vdW single point, with a search for lower electronic states, 4 runs (235 to 249 atoms): 576 to 1,585 s each on 32 vCPUs (Intel Xeon).", "a run of the DFT code that needed more memory (235 atoms): 4,342 s on 16 vCPUs (Intel Xeon).", "r²SCAN+rVV10 held relaxation, with the learned potential PET-MAD choosing the steps (235 atoms): 457 s on 16 vCPUs (AMD EPYC).", "r²SCAN+rVV10 held relaxation, with the learned potential PET-MAD choosing the steps (235 atoms): 742 s on 32 vCPUs (Intel Xeon)."]}